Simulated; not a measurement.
{"formula": "SrAgF4", "space_group": "C2/m", "property": "altermagnetism and spin splitting", "method": {"name": "r²SCAN", "program": "dft", "known_error": "Its classing of a given order agreed with a second analysis for all 137 antiferromagnets in our tests, so it is as sure as the calculated order and structure."}, "notes": ["These values belong to the calculated collinear order, which may well not be the real one, and another order would have others.", "The remaining notes are on the crystal's structure and ground state.", "r²SCAN can choose the wrong magnetic order, or give one to a crystal that really has none."], "caution": "The crystal's structure or ground state is in some doubt; see the notes after the results.", "structure": {"cell": {"a": 5.868, "b": 5.796, "c": 5.549, "beta": 99.98}, "sites": [["Ag", "2a", 0, 0, 0], ["Sr", "2d", 0, 0.5, 0.5], ["F", "8j", 0.1891, 0.2379, 0.2428]], "relaxed_in": "r²SCAN", "starting_structure": "a calculated one from the Alexandria database"}, "values": {"is_altermagnet": false, "largest_spin_moment_within_a_sphere_μB": 0.58}, "ground_state": {"method": "r²SCAN", "program": "dft", "energy_above_hull_meV_per_atom": 26, "magnetic_order": "antiferromagnetic"}, "notes_on_the_results": {"notes": ["In the calculated order, spins are opposed in half of the Ag–Ag pairs at 4.12 Å and in none at 5.55 Å. The real crystal's pattern can be another.", "It isn't an altermagnet, since a translation takes one spin's atoms to the other's, which makes the two spins' bands the same at every k-point. None of the orders that were searched is one.", "The remaining notes are on the crystal's structure and ground state.", "The crystal lies 26 meV per atom above another structure of this formula, one built by analogy with a form of SrCuF₄, in space group I4/mcm.", "Without a U, the gap in r²SCAN of a compound with moments on an open d shell can be several times too narrow."]}}